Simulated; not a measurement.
{"formula": "Sr2NiCu", "space_group": "R3m", "property": "relaxed structure and formation energy", "method": {"name": "r²SCAN+rVV10", "program": "dft", "known_error": "On layered crystals in our tests, it missed measured formation enthalpies by 0.08 eV per atom and volumes by 1.9% on average. Its competing phases and elements may have used any of our builds. Put on one zero, their energies agreed within 0.13 meV per atom in nine of ten, but about one magnetic run in fifty ended in another state."}, "notes": ["A learned potential took the relaxation's first steps, and DFT finished it. No distortion of lower symmetry was looked for, except any that an order of spins or orbitals brings, so the crystal may be unstable against one.", "The hull is built from a list of measured and predicted phases of these elements, in the same method. Most of those were relaxed by a learned potential and then loosely by DFT, which in a few left the potential's cell as it was.", "In our tests the cohesive energies of 22 transition metals missed by 0.4 eV per atom on average, and a compound carries its elements' errors in proportion.", "The states at the Fermi level are averaged over about 0.1 eV.", "A label such as Sr1 counts that element's sites, in the structure's order."], "structure": {"cell": {"a": 4.171, "c": 23.406}, "sites": [["Sr", "3a", 0, 0, 0], ["Sr", "3a", 0, 0, 0.1689], ["Ni", "3a", 0, 0, 0.4176], ["Cu", "3a", 0, 0, 0.7513]], "relaxed_in": "r²SCAN+rVV10", "before_relaxation": {"source": "a calculated one from the Alexandria database", "space_group": "R3m", "cell": {"a": 4.231, "c": 23.339}, "sites": [["Sr", "3a", 0, 0, 0], ["Sr", "3a", 0, 0, 0.1701], ["Ni", "3a", 0, 0, 0.418], ["Cu", "3a", 0, 0, 0.752]]}}, "values": {"formation_energy_eV_per_atom": -0.012, "energy_above_hull_meV_per_atom": 23, "cohesive_energy_eV_per_atom": 3.24, "band_gap_eV": 0.0, "states_at_fermi_level_per_eV_per_atom": 0.78, "unenhanced_sommerfeld_coefficient_mJ_per_K2_per_mol_of_atoms": 1.83, "density_g_per_cm3": 4.2, "volume_Å3_per_atom": 29.38, "magnetic_order": "none", "dimensions_of_bonding": 2, "is_polar": true, "nearest_neighbours_Å": {"Ni–Cu": 2.41, "Sr–Cu": 3.11, "Sr–Ni": 3.11}, "neighbours": {"Sr1": "3 Ni at 3.11 Å and 3 Cu at 3.12 Å", "Sr2": "3 Cu at 3.11 Å and 3 Ni at 3.12 Å", "Ni": "3 Cu at 2.41 Å and 6 Sr (3 at 3.11 and 3 at 3.12 Å)", "Cu": "3 Ni at 2.41 Å and 6 Sr (3 at 3.11 and 3 at 3.12 Å)"}, "shortest_distances_of_other_pairs_Å": {"Sr–Sr": 3.95}, "lowest_mixture_of_other_formulas": [{"formula": "SrCu", "space_group": "P6_3/mmc", "share_of_atoms": 0.5, "formation_energy_eV_per_atom": -0.051, "structure_is_from": "the Materials Project"}, {"formula": "Sr2Ni3", "space_group": "P-3m1", "share_of_atoms": 0.417, "formation_energy_eV_per_atom": -0.024, "structure_is_from": "OQMD"}, {"formula": "Sr", "share_of_atoms": 0.083}], "energy_above_that_mixture_meV_per_atom": 23}, "notes_on_the_results": {"notes": ["The strongest bonds, judged by their lengths, form layers, and the shortest contact between those is Sr–Sr at 4.54 Å.", "The formation energy is relative to fcc Sr (ferromagnetic in r²SCAN+rVV10, unlike the real metal; the moments lower that metal by about 8 meV per Sr atom), ferromagnetic fcc Ni and fcc Cu.", "Another structure of this formula, one from OQMD in space group P6_3/mmc, lies 1 meV per atom above the crystal, which counts as a tie, and has nearly the same volume.", "No lower state came from starting with parallel or opposed spins."]}, "run_times": {"relaxation_and_ground_state": ["The learned potential PET-OMat, first guess at the structure, which DFT may not use (4 atoms): 7 s on 4 vCPUs (AMD EPYC).", "r²SCAN+rVV10 single point, 7 runs: from 5 s (4 atoms, 338 k-points, light settings) to 18 s (8 atoms, 169 k-points, spin-polarised, light settings) on 4 vCPUs (AMD EPYC), summing to 68 s.", "r²SCAN+rVV10 single point, 2 runs (8 atoms, 196 k-points, spin-polarised, light settings): 14 to 15 s each on 16 vCPUs (AMD EPYC).", "r²SCAN+rVV10 relaxation (4 atoms, 392 k-points, 5 steps): 12 s on 4 vCPUs (AMD EPYC).", "r²SCAN+rVV10 relaxation (4 atoms, 2,048 k-points, 4 steps): 13 s on 16 vCPUs (AMD EPYC).", "r²SCAN+rVV10 single point with band energies (4 atoms, 400 k-points, bands at 213 k-points): 17 s on 4 vCPUs (AMD EPYC).", "Together these used 18 vCPU-minutes."]}}